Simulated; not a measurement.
{"title": "The resistivity that dilute Cl adds to Ag", "method": "Plane-wave PAW DFT in our DFT code, at 570 eV with a Fermi–Dirac smearing of 0.1 eV. In a small cell of 64 sites, r²SCAN relaxed each defect from one or more shaken starts with no symmetry, and the lowest end was searched for lower electronic and magnetic states in each functional but LAK, which is run without spin, and only where r²SCAN finds no moment. A moment that gains under 0.01 eV is dropped. That form, and up to two within 0.2 eV of it, were then relaxed with their symmetry held in a large cell of 216 sites at the crystal's own lattice, which chose between them. The resistivity is that of a lone defect in the infinite metal, to all orders in the large cell's self-consistent potential (on 3×3×3 k-points), and is averaged over its equivalent sites and orientations. One at.% is one defect for each 100 of the crystal's atoms. PBEsol, RPBE and LAK take the same structure, scaled to their own volume of the crystal. It's the cold, dilute limit, with no phonons, clusters or Kondo effect, and with no spin–orbit coupling unless that is named.", "our tests": "In our r²SCAN tests on about ten symmetric defects in six good metals, a denser mesh or a smearing of 0.04 eV changed the resistivity by at most 2%, and a cell of half the size by at most 4% (or 5% for one very weak scatterer). On 28 impurities' places, about twice as many fresh starts of the same kinds found nothing lower by more than about 0.01 eV, but other kinds of start often did. The functionals' spread is no bound on the error. Every guest between the sites also had a separate search, which began with it in a host atom's place. That found a lower form for about one in twelve, all in compounds, and their records give that form or tell of it. About half of all the guests between the sites also had a wider search in VASP, which led to a form lower than ours for about 4% of them, so some of the rest probably have one too. Where H, B, C, N, O, F, P, S, Cl or Ar stands for a host atom, it was also searched from farther off that site. That found a lower form or pair at about one site in five, as their records say. Other guests had that search only in a few roomy hosts. About 600 of the searched sites also had a wider search in VASP, which led to a still lower form or pair at about 4% of them, so some of the rest probably have one too.", "lab check": "This method passed its lab check on elemental metals. The main method differed from the measured residual resistivities of 67 solutes and vacancies, in 12 elemental metals, by 30% on average, where our limit for passing is 35%. The 6 vacancies were off by a factor of 1.6 on average (5 too high), and the 12 solutes in cobalt by a factor of 1.6 on average (11 too low). The worst was a magnetic solute, too low by a factor of 4.9 in r²SCAN, but within a quarter in three other functionals. The main method differed from 6 less certain values, among them Ru's only two, by a factor of 2.3 on average. We found no measurement for Rh, Ir or a compound.", "host": {"formula": "Ag", "structure": "fcc", "space group": "Fm-3m (225)", "a, b and c in r²SCAN, Å": [4.105, 4.105, 4.105]}, "defects": [{"defect": "Cl between the sites", "the added resistivity in the dilute limit, in µΩ·cm per at.%, as a mean over directions": {"r²SCAN": 7.2, "PBEsol": 7.27, "RPBE": 7.03, "LAK": 6.64}, "the methods' range, as % of their mean": 9, "that resistivity from the small cell, in r²SCAN": {"relaxed": 7.05}, "the relaxed defect, in r²SCAN": {"nearest atoms' distances from it, Å (and those of their sites in the perfect crystal)": ["6 Ag at 2.50 (2.05)"], "largest move of a host atom, Å": 0.45, "swelling of the crystal at a fixed number of sites, Å³, from the stress": 38.9, "Bader charge, e": -0.58}, "search": {"starts": 4, "of which ended in this form": 3, "next lowest ends, in r²SCAN": [{"eV higher, in the small cell": 0.46, "nearest atoms": {"Ag": 4}, "shortest distance, Å": 2.32}]}}, {"defect": "Cl on the Ag site", "the added resistivity in the dilute limit, in µΩ·cm per at.%, as a mean over directions": {"r²SCAN": 7.51, "PBEsol": 7.99, "RPBE": 7.24, "LAK": 6.65}, "the methods' range, as % of their mean": 18, "that resistivity from the small cell, in r²SCAN": {"relaxed": 7.51, "with the host's atoms left on their sites": 7.64}, "the relaxed defect, in r²SCAN": {"nearest atoms' distances from it, Å (and those of their sites in the perfect crystal)": ["12 Ag at 2.96 (2.90)"], "largest move of a host atom, Å": 0.06, "swelling of the crystal at a fixed number of sites, Å³, from the stress": 7.3, "Bader charge, e": -0.58}, "search": {"starts": 2, "of which ended in this form": 2}}], "where it sits": {"about": "Each place's energy over the lowest one's, in eV, with any host atom that it replaces returned to the crystal. Vibrations are left out, and this doesn't say how much dissolves.", "between the sites": {"r²SCAN": 1.97, "PBEsol": 2.23, "RPBE": 1.67}, "on the Ag site": {"r²SCAN": 0.0, "PBEsol": 0.0, "RPBE": 0.0}}, "series": ["The resistivity of Cl between the sites in conductors for wiring", "The resistivity of foreign atoms between the sites of Ag", "The resistivity of Cl in place of an atom in conductors for wiring", "The resistivity of foreign atoms on the Ag site of Ag"], "structures, in r²SCAN": {"crystal": {"primitive vectors, Å": [[0.0, 2.0523, 2.0523], [2.0523, 0.0, 2.0523], [2.0523, 2.0523, 0.0]], "atoms, Å": ["Ag 0 0 0"], "supercell, in primitive vectors": [[6, 0, 0], [0, 6, 0], [0, 0, 6]]}, "Cl between the sites": {"place in the crystal, Å": [2.052, 2.052, 2.052], "nearest atoms, from there": ["Cl 0 0 0", "Ag 0 0 -2.502", "Ag 0 -2.502 0", "Ag 2.502 0 0", "Ag -2.502 0 0", "Ag 0 2.502 0", "Ag 0 0 2.502", "Ag -2.069 -2.069 -2.069", "Ag 2.069 2.069 -2.069", "Ag 2.069 -2.069 2.069", "Ag 2.069 2.069 2.069", "Ag -2.069 -2.069 2.069", "Ag -2.069 2.069 -2.069", "Ag -2.069 2.069 2.069", "Ag 2.069 -2.069 -2.069"]}, "Cl on the Ag site": {"place in the crystal, Å": [0.0, 0.0, 0.0], "nearest atoms, from there": ["Cl 0 0 0", "Ag 2.096 2.096 0", "Ag -2.096 -2.096 0", "Ag 2.096 0 2.096", "Ag 0 -2.096 2.096", "Ag -2.096 0 -2.096", "Ag 0 2.096 -2.096", "Ag 0 2.096 2.096", "Ag -2.096 0 2.096", "Ag -2.096 2.096 0", "Ag 0 -2.096 -2.096", "Ag 2.096 0 -2.096", "Ag 2.096 -2.096 0", "Ag 0 0 4.109", "Ag 0 4.109 0", "Ag -4.109 0 0", "Ag 4.109 0 0", "Ag 0 -4.109 0", "Ag 0 0 -4.109"]}}, "run_times": ["r²SCAN relaxation of the perfect crystal in our DFT code (1 atoms): 7 s on 8 vCPUs (AMD EPYC).", "r²SCAN relaxations from several starts, without symmetry, in our DFT code, 2 runs (64 to 65 atoms): 708 to 2,035 s each on 16 vCPUs (AMD EPYC, Intel Xeon 6975P-C).", "r²SCAN search for lower electronic states in our DFT code, 2 runs (64 to 65 atoms): 293 to 561 s each on 16 vCPUs (AMD EPYC).", "PBEsol stresses of the perfect crystal, for its volume, in our DFT code (1 atoms): 8 s on 8 vCPUs (AMD EPYC).", "PBEsol search for lower electronic states in our DFT code, 2 runs (64 to 65 atoms): 152 to 447 s each on 16 vCPUs (AMD EPYC 9755, Intel Xeon).", "RPBE stresses of the perfect crystal, for its volume, in our DFT code (1 atoms): 8 s on 8 vCPUs (AMD EPYC).", "RPBE search for lower electronic states in our DFT code, 2 runs (64 to 65 atoms): 266 to 716 s each on 16 vCPUs (AMD EPYC, Intel Xeon).", "r²SCAN relaxation in our DFT code, 2 runs (216 to 217 atoms): 189 to 235 s each on 16 vCPUs (Intel Xeon, Intel Xeon 6975P-C).", "r²SCAN residual resistivity in our DFT code, 5 runs (64 to 217 atoms): 33 to 1,052 s each on 16 vCPUs (AMD EPYC, AMD EPYC 9755, AMD EPYC 9R45, Intel Xeon).", "PBEsol residual resistivity in our DFT code, 2 runs (216 to 217 atoms): 506 to 545 s each on 16 vCPUs (AMD EPYC 9755, Intel Xeon 6975P-C).", "RPBE residual resistivity in our DFT code, 2 runs (216 to 217 atoms): 426 to 446 s each on 16 vCPUs (Intel Xeon 6975P-C).", "LAK stresses of the perfect crystal, for its volume, in our DFT code (1 atoms): 7 s on 8 vCPUs (AMD EPYC).", "LAK residual resistivity in our DFT code, 2 runs (216 to 217 atoms): 286 to 741 s each on 16 vCPUs (AMD EPYC 9R45, Intel Xeon 6975P-C).", "r²SCAN single point on the perfect supercell in our DFT code, 2 runs (64 to 216 atoms): 25 to 30 s each on 16 vCPUs (AMD EPYC, Intel Xeon).", "PBEsol single point on the perfect supercell in our DFT code (216 atoms): 34 s on 16 vCPUs (AMD EPYC).", "RPBE single point on the perfect supercell in our DFT code (216 atoms): 40 s on 16 vCPUs (AMD EPYC).", "r²SCAN stresses of the perfect crystal, for its volume, in our DFT code (1 atoms): 6 s on 8 vCPUs (AMD EPYC)."]}